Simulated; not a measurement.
{"formula": "CsAuSe3", "space_group": "C2/c", "property": "dielectric response", "method": {"name": "r²SCAN perturbation theory for the field, and r²SCAN+rVV10 finite displacements for the vibrations, at 0 K", "program": "dft", "known_error": "In our tests against measurements, in r²SCAN, electronic permittivities over 5, in transition metals' compounds, were typically 16% too high (12 crystals), and static ones under 20 in those compounds were 13% off (10, mostly measured at room temperature)."}, "notes": ["In our tests on crystals that have gaps under 1.5 eV and no Pb or Bi, the electronic permittivity was up to 40% off.", "The indices and the reflectance, at normal incidence, hold well below the gap and above the vibrations, and the polarisability is by Clausius and Mossotti's relation. A single permittivity is a mean over directions, and the single index and the reflectance follow from the mean electronic permittivity. The principal indices are listed lowest first, and the birefringence is their spread.", "Tensors have x along a and y in the plane of a and b, and a Born tensor is that of the atom at its site's listed position, with a row for each direction of the field. An element's sites are numbered in the structure's order.", "The listed frequencies are harmonic, at Γ and transverse, with each degenerate set given once. Stability away from Γ wasn't calculated.", "The values leave out spin–orbit coupling.", "The remaining notes are on the crystal's structure and ground state.", "The gap in r²SCAN+rVV10 is typically 20 to 30% too narrow, by our tests."], "caution": "Some of these results are doubtful; see the notes after them.", "structure": {"cell": {"a": 6.519, "b": 13.524, "c": 7.576, "beta": 111.72}, "sites": [["Cs", "4e", 0, 0.1518, 0.25], ["Au", "4e", 0, 0.4259, 0.25], ["Se", "4e", 0, 0.8035, 0.25], ["Se", "8f", 0.2181, 0.4133, 0.0526]], "relaxed_in": "r²SCAN+rVV10", "starting_structure": "a measured one from the Crystallography Open Database"}, "values": {"static_permittivity": 9.24, "electronic_permittivity": 6.65, "ionic_permittivity": 2.58, "refractive_index": 2.58, "principal_refractive_indices": [2.424, 2.434, 2.857], "birefringence": 0.433, "reflectance_below_the_gap": 0.195, "electronic_polarisability_Å3_per_formula_unit": 24.2, "static_permittivity_tensor": [[10.1, 0, 2.6], [0, 7.73, 0], [2.6, 0, 9.86]], "electronic_permittivity_tensor": [[7.34, 0, 1.1], [0, 5.93, 0], [1.1, 0, 6.7]], "born_charges_e": [{"site": "Cs", "mean": 1.47, "tensor": [[1.53, 0, -0.15], [0, 1.48, 0], [-0.11, 0, 1.41]]}, {"site": "Au", "mean": -0.01, "tensor": [[0.78, 0, -0.94], [0, -0.57, 0], [-0.37, 0, -0.22]]}, {"site": "Se1", "mean": 0.02, "tensor": [[-0.28, 0, 0.93], [0, -0.1, 0], [0.37, 0, 0.43]]}, {"site": "Se2", "mean": -0.74, "tensor": [[-1.01, 0.06, 0.08], [-0.02, -0.4, -0.52], [0.05, -0.34, -0.81]]}], "infrared_active_frequencies_cm-1": [36, 58, 60, 69, 79, 81, 107, 119, 200, 215, 227, 233], "permittivity_that_each_adds": [1.04, 0.19, 0.52, 0.29, 0.01, 0.28, 0.09, 0.06, 0.01, 0.02, 0.0, 0.07], "other_optical_frequencies_cm-1": [18, 38, 41, 48, 63, 64, 70, 76, 92, 107, 114, 198, 226, 235, 238], "highest_polar_longitudinal_frequency_cm-1": 237}, "measured": ["Measured: highest zone-centre phonon 243 cm⁻¹ (powder, far-IR absorption)."], "ground_state": {"method": "r²SCAN+rVV10", "program": "dft", "energy_above_hull_meV_per_atom": 7, "magnetic_order": "none"}, "notes_on_the_results": {"notes": ["The least direct gap is only 1.49 eV in r²SCAN+rVV10, whose gaps are usually too narrow, so the electronic permittivity and the figures that grow with it may be too large. In our tests r²SCAN's ε∞ was 7% above measurement in GaAs, but 29% in Cu₂O, whose band edge has d states.", "Of the 2.58 that the ions add to the mean permittivity, 1.04 comes from the vibration at 36 cm⁻¹ (kinetic energy 72% Cs, 16% Se and 13% Au), 0.52 from that at 60 cm⁻¹ (73% Cs and 21% Au) and 0.29 from that at 69 cm⁻¹ (50% Se and 42% Cs). The polar vibrations' mean frequency, weighted by what each adds and taken over inverse squares, is 48 cm⁻¹.", "The lowest optical vibration's kinetic energy is 43% Cs, 40% Se and 17% Au, and the highest one's 72% Se and 28% Au.", "The lowest frequency is too near zero to tell whether the crystal would distort, since for such a vibration a real one under 20 cm⁻¹ can't be told from an imaginary one.", "The structure's symmetry forbids piezoelectricity."]}, "run_times": {"this_property": ["r²SCAN+rVV10 finite-difference Γ-point phonons with their ground state (10 atoms, 80 k-points): 1.7 min on 16 vCPUs (AMD EPYC).", "r²SCAN DFPT permittivity and Born charges with their ground state (10 atoms, 80 k-points, further k-points of its own for the field's response): 64 s on 16 vCPUs (AMD EPYC).", "Together these used 45 vCPU-minutes."]}}